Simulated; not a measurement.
{"formula": "SrAgF4", "space_group": "I4/mcm", "property": "Bader charges", "method": {"name": "r²SCAN, with Bader's analysis of the density", "program": "our DFT code", "known_error": "In our tests on over 100 crystals, our DFT code's and VASP's mean charges of an element differed by 0.01 e in the median, and by about 0.3 e at most, in perchlorates, where our DFT code's match a calculation with all the electrons."}, "notes": ["A Bader charge is not an oxidation state: in a salt it's usually smaller, and in an alloy it also counts how the atoms share the space.", "Our own script averages the atoms' charges, and gives any maximum of the density on a bond between two like atoms of a non-metal or metalloid to those atoms.", "The remaining notes are on the crystal's structure and ground state.", "r²SCAN can choose the wrong magnetic order, or give one to a crystal that really has none."], "caution": "The crystal's structure or ground state is in some doubt; see the notes after the results.", "values": {"mean_charges_e": {"Ag": 1.26, "Sr": 1.73, "F": -0.75}, "mean_basin_volumes_Å3": {"Ag": 16.4, "Sr": 16.1, "F": 14.7}}, "structure": {"cell": {"a": 5.756, "c": 11.136}, "sites": [["Ag", "4d", 0, 0.5, 0], ["Sr", "4a", 0, 0, 0.25], ["F", "16l", 0.1873, 0.6873, 0.129]], "relaxed_in": "r²SCAN", "starting_structure": "a calculated one, made by putting other elements into a structure from the Materials Project or the Crystallography Open Database and relaxing it with the learned potential PET-OMat"}, "ground_state": {"method": "r²SCAN", "program": "our DFT code", "energy_above_hull_meV_per_atom": 0, "magnetic_order": "antiferromagnetic"}, "notes_on_the_results": {"notes": ["The remaining notes are on the crystal's structure and ground state.", "Without a U, the gap in r²SCAN of a compound with moments on an open d shell can be several times too narrow."]}, "run_times": {"this_property": ["Our DFT code, r²SCAN single point with Bader charges (24 atoms, 100 k-points, spin-polarised): 16 s on 16 vCPUs (AMD EPYC)."]}}